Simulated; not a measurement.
{"formula": "Ba3TmRu2O9", "space_group": "P6_3/mmc", "property": "magnetic ground state among collinear orders", "method": {"name": "r²SCAN", "program": "our DFT code", "known_error": "On insulators without a U in our tests, it told rightly whether a magnet has a net moment or is an antiferromagnet in 124 of 135, missed measured ordered moments by 0.4 μB on average, and gave an order to 9 of 22 that really have none. Its competing phases and elements may have used one too. Put on one zero, their energies agreed within 0.13 meV per atom in nine of ten, but about one magnetic run in fifty ended in another state."}, "notes": ["The moments are spins alone, and a site's is that within a sphere whose radius is about 0.4 of its atom's shortest bond. That holds only a third to three quarters of a 4d or 5d ion's spin.", "A label such as O1 counts that element's sites, in the structure's order.", "Tm is calculated as trivalent, with its 4f electrons held in the core, so their moment and levels are left out. Its PAW file is pslibrary's, regenerated with an added f projector that was set by agreement with VASP.", "Tm's empty 4f level may really lie below the conduction band, and narrow the gap."], "caution": "Some of these results are doubtful; see the notes after them.", "structure": {"cell": {"a": 5.886, "c": 14.348}, "sites": [["Ba", "2b", 0, 0, 0.25], ["Ba", "4f", "1/3", "2/3", 0.096], ["Tm", "2a", 0, 0, 0], ["Ru", "4f", "1/3", "2/3", 0.6609], ["O", "6h", 0.5111, 0.0222, 0.25], ["O", "12k", 0.1746, 0.3492, 0.5872]], "relaxed_in": "r²SCAN", "starting_structure": "a measured one from the Crystallography Open Database"}, "values": {"magnetic_order_without_4f_moments": "antiferromagnetic", "kind_of_order_is_decided_in_this_method": true, "net_moment_without_4f_moments_μB_per_formula_unit": 0.0, "site_moments_without_4f_moments_μB": {"Ru": [1.36, -1.36], "O1": [0.09, -0.09], "O2": [0.12, -0.12]}, "list_of_orders": [{"order": "the ground state's order (spins opposed in none of the Ru–Ru pairs at 2.56 Å and all at 5.74 Å)", "energy_meV_per_magnetic_atom": -19.7}, {"order": "spins opposed in none of the Ru–Ru pairs at 2.56 Å and 2/3 at 5.74 Å", "energy_meV_per_magnetic_atom": -18.6}, {"order": "spins opposed in none of the Ru–Ru pairs at 2.56 Å and 1/3 at 5.74 Å", "energy_meV_per_magnetic_atom": -11.8}, {"order": "parallel spins", "energy_meV_per_magnetic_atom": 0}, {"order": "spins opposed in all of the Ru–Ru pairs at 2.56 Å and none at 5.74 Å", "energy_meV_per_magnetic_atom": 71}]}, "ground_state": {"method": "r²SCAN", "program": "our DFT code", "energy_above_hull_meV_per_atom": 0}, "notes_on_the_results": {"notes": ["By their coarse meshes of k-points, the list's energies can be several meV off.", "Spins are parallel out to 2.56 Å, and opposed in all of the Ru–Ru pairs at 5.73 Å and in none at 5.89 Å. The spins form alternating (100) layers, 1.7 to 3.4 Å apart.", "This is the lowest state found from ten collinear starts. The list's distances and energies, per Ru, are from rougher runs with fewer k-points, on the structure relaxed from parallel spins. With the two compared states relaxed and with the full k-points, this state lies 19.7 meV per Ru below parallel spins. The list leaves out further states, from +44 up. In the list, the state at +71 is a metal.", "Without a U, the gap in r²SCAN of a compound with moments on an open d shell can be several times too narrow.", "The ground state leaves out spin–orbit coupling, which is strong on Ru, and can change or remove the moments, and with them the order and any gap."]}}